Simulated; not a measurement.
{"formula": "AuGa2", "space_group": "Fm-3m", "property": "core-level binding energy in X-ray photoemission", "of": {"line": "Ga 2p3/2"}, "method": {"name": "HSE06 without the valence electrons' spin–orbit coupling, with a core electron lifted to the Fermi level on one atom in a supercell of 24 atoms, and the valence electrons relaxed (ΔSCF)", "program": "dft", "known_error": "In our tests without moments, this calculation in HSE06 put 15 measured lines of elements past Ti too low by 0.4 to 2.8 eV, so only differences between one element's crystals should be set against measurements."}, "notes": ["The energies are the calculation's own, with no measured line to set their scale. In the supercell, the DFT code's search for a lower state of the electrons was off. Satellites, vibrations and surfaces are left out."], "structure": {"cell": {"a": 6.099}, "sites": [["Au", "4a", 0, 0, 0], ["Ga", "8c", 0.25, 0.25, 0.25]], "relaxed_in": "r²SCAN", "starting_structure": "a measured one from the Crystallography Open Database"}, "values": {"binding_energy_from_the_fermi_level_eV": 1113.91, "counted_from": "the Fermi level"}, "ground_state": {"method": "r²SCAN", "program": "dft", "energy_above_hull_meV_per_atom": 0, "magnetic_order": "none"}, "notes_on_the_results": {"notes": ["The same calculation in plain r²SCAN gives 1119.31 eV. Part of that difference is the core's own, and alike in all of the element's crystals.", "The energies include +0.09 eV, by which a finer search of the k-points moves their zero in the ground state's own functional."]}, "run_times": {"this_property": ["HSE06 single point (3 atoms, 8×8×8 k-mesh): 11 s on 16 vCPUs (AMD EPYC).", "HSE06 ΔSCF core-level binding energy from a ground state and a spin-polarised core-hole run (24 atoms, 4×4×4 k-mesh): 9.7 min on 16 vCPUs (AMD EPYC).", "r²SCAN single point (3 atoms, 8×8×8 k-mesh): 5 s on 4 vCPUs (AMD EPYC).", "r²SCAN ΔSCF core-level binding energy from a ground state and a spin-polarised core-hole run (24 atoms, 4×4×4 k-mesh): 48 s on 16 vCPUs (AMD EPYC).", "Together these used 2.9 vCPU-hours."]}}